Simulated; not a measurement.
{"formula": "LaCo13", "space_group": "Fm-3c", "property": "magnetocrystalline anisotropy and orbital moments", "method": {"name": "r²SCAN with spin–orbit coupling, by second variation with a local stand-in for r²SCAN's exchange–correlation kernel in the spins' response", "program": "dft", "known_error": "We haven't tested its orbital moments against measurements."}, "notes": ["Orbital moments are means over a site's atoms, within atomic spheres, in second variation, and positive where parallel to the atom's spin.", "The finest k-mesh has 125 points, with 192 empty bands and a smearing of 0.1 eV.", "An element's sites are numbered as they come in the structure.", "The remaining notes are on the crystal's structure and ground state.", "r²SCAN can give a metal moments that are too large, or that the real one lacks, and can choose the wrong order."], "values": {"anisotropy_constant_MJ_per_m3": null, "spin_magnetisation_T": 1.48, "orbital_moments_μB": {"spins along a": {"La": -0.01, "Co1": 0.079, "Co2": 0.085}}}, "measured": ["Measured: net moment 1.45 μB/atom (from the saturation induction).", "Measured: saturation moment per atom 1.47 μB (NaZn13 type)."], "structure": {"cell": {"a": 11.214}, "sites": [["La", "8a", 0.25, 0.25, 0.25], ["Co", "8b", 0, 0, 0], ["Co", "96i", 0, 0.118, 0.1782]], "relaxed_in": "r²SCAN", "starting_structure": "a measured one from the Crystallography Open Database"}, "ground_state": {"method": "r²SCAN", "program": "dft", "energy_above_hull_meV_per_atom": 0, "magnetic_order": "ferromagnetic"}, "notes_on_the_results": {"notes": ["Spin–orbit coupling is added to the collinear state by second variation. In r²SCAN the spin moments within atomic spheres are La −0.27, Co1 1.75, Co2 1.93 μB.", "The crystal and its order are cubic, so to second order in the coupling no direction is favoured. The fourth-order constant that is left isn't calculated. In a metal it is usually some hundredths of a MJ/m³, but can be much more where an atom has a large orbital moment."]}, "run_times": {"this_property": ["r²SCAN single point with force-theorem magnetic anisotropy (28 atoms, 5×5×5 k-mesh, spin-polarised): 96 s on 16 vCPUs (AMD EPYC)."]}}